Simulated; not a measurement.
{"formula": "K2ZnI4", "space_group": "P2_1", "property": "electric field gradients and quadrupole couplings", "method": {"name": "r²SCAN+rVV10", "program": "dft", "known_error": "In our tests on 74 crystals, 83 quadrupole couplings of various elements lay typically 10% from the measured ones, and within 25% four times in five, though small ones can be far off."}, "notes": ["The gradients are for atoms at rest. Vzz is the tensor's principal value of largest size. A coupling is the size of eQVzz/h, for the isotope's tabulated quadrupole moment Q (Stone, IAEA, INDC(NDS)-0833, 2021). A site's number counts its element's sites in the structure's order.", "Spin–orbit coupling is left out, which can move the gradients at and beside I. In our tests it moved some heavy elements' by next to nothing, and Bi's in Bi₂Se₃ by over half.", "The remaining notes are on the crystal's structure and ground state.", "The gap of a halide in r²SCAN+rVV10 is typically 25 to 35% too narrow, by our tests.", "With spin–orbit coupling a gap in r²SCAN+rVV10 is usually too narrow, so it needn't be nearer the real one than the gap without."], "values": {"sites": {"K1": {"Vzz_1e21_V_per_m2": -0.36, "asymmetry": 0.78, "isotope": "39K", "quadrupole_coupling_size_MHz": 0.529, "highest_NQR_line_MHz": 0.29}, "K2": {"Vzz_1e21_V_per_m2": 0.31, "asymmetry": 0.31, "isotope": "39K", "quadrupole_coupling_size_MHz": 0.459, "highest_NQR_line_MHz": 0.233}, "Zn": {"Vzz_1e21_V_per_m2": 0.58, "asymmetry": 0.7, "isotope": "67Zn", "quadrupole_coupling_size_MHz": 1.71, "highest_NQR_line_MHz": 0.475}, "I1": {"Vzz_1e21_V_per_m2": 28.9, "asymmetry": 0.05, "Vzz_axis": "towards a neighbouring Zn", "isotope": "127I", "quadrupole_coupling_size_MHz": 480, "highest_NQR_line_MHz": 144}, "I2": {"Vzz_1e21_V_per_m2": 27.6, "asymmetry": 0.09, "Vzz_axis": "towards a neighbouring Zn", "isotope": "127I", "quadrupole_coupling_size_MHz": 459, "highest_NQR_line_MHz": 137}, "I3": {"Vzz_1e21_V_per_m2": 35.7, "asymmetry": 0.17, "Vzz_axis": "towards a neighbouring Zn", "isotope": "127I", "quadrupole_coupling_size_MHz": 593, "highest_NQR_line_MHz": 177}, "I4": {"Vzz_1e21_V_per_m2": 34.9, "asymmetry": 0.2, "Vzz_axis": "towards a neighbouring Zn", "isotope": "127I", "quadrupole_coupling_size_MHz": 581, "highest_NQR_line_MHz": 173}}}, "structure": {"cell": {"a": 7.764, "b": 8.094, "c": 9.316, "beta": 107.72}, "sites": [["K", "2a", 0.2258, 0, 0.0562], ["K", "2a", 0.2545, 0.9954, 0.5644], ["Zn", "2a", 0.2192, 0.5435, 0.8016], ["I", "2a", 0.0299, 0.2717, 0.7516], ["I", "2a", 0.0292, 0.2763, 0.2646], ["I", "2a", 0.407, 0.5754, 0.0848], ["I", "2a", 0.4133, 0.5692, 0.6176]], "relaxed_in": "r²SCAN+rVV10", "starting_structure": "a calculated one from the Open Quantum Materials Database"}, "ground_state": {"method": "r²SCAN+rVV10", "program": "dft", "energy_above_hull_meV_per_atom": 0, "magnetic_order": "none"}, "notes_on_the_results": {"notes": ["By Löwdin's projections, I1's p orbital along the axis of Vzz holds 1.76 electrons, and the two across it 1.93 each on average; I3's p orbital along the axis of Vzz holds 1.75 electrons, and the two across it 1.94 each on average; I4's p orbital along the axis of Vzz holds 1.76 electrons, and the two across it 1.94 each on average. These counts move charge from anions to cations, so they compare only between sites with like neighbours, and to about 0.03 electron. In our tests an imbalance of under 0.2 electron followed the gradient poorly."]}, "run_times": {"this_property": ["r²SCAN+rVV10 single point with electric field gradients (14 atoms, 72 k-points): 36 s on 16 vCPUs (Intel Xeon).", "r²SCAN+rVV10 single point (14 atoms, 72 k-points): 29 s on 16 vCPUs (Intel Xeon).", "Together these used 17 vCPU-minutes."]}}